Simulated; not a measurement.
{"formula": "Sc2MgPd4Sn", "space_group": "R-3m", "property": "relaxed structure and formation energy", "method": {"name": "r²SCAN", "program": "dft", "known_error": "On alloys and other crystals with few anions or none in our tests, it missed measured formation enthalpies by 0.05 eV per atom and volumes by 1.5% on average. Its competing phases and elements may have used any of our builds. Put on one zero, their energies agreed within 0.13 meV per atom in nine of ten, but about one magnetic run in fifty ended in another state."}, "notes": ["A learned potential took the relaxation's first steps, and DFT finished it. No distortion of lower symmetry was looked for, except any that an order of spins or orbitals brings, so the crystal may be unstable against one.", "The values with spin–orbit coupling rest on a further run, with no atom moved. All the others leave it out.", "The hull is built from a list of measured and predicted phases of these elements, in the same method. Most of those were relaxed by a learned potential and then loosely by DFT, which in a few left the potential's cell as it was.", "In our tests the cohesive energies of 22 transition metals missed by 0.4 eV per atom on average, and a compound carries its elements' errors in proportion.", "The states at the Fermi level are averaged over about 0.1 eV.", "A label such as Pd1 counts that element's sites, in the structure's order.", "Our list of phases has no other structure of this formula, so none was compared.", "r²SCAN puts grey tin, the reference for Sn, about 0.1 eV per atom too far below white tin, the metal (against the real difference in Mehl et al., arXiv:2010.07168). So a metal's formation energy can be about 0.1 eV too high for each Sn atom, as our fit to measured intermetallics also finds, with a wide scatter. That changes its energy above the hull only where elemental Sn is a competing phase."], "structure": {"cell": {"a": 4.583, "c": 22.628}, "sites": [["Sc", "6c", 0, 0, 0.25], ["Mg", "3a", 0, 0, 0], ["Pd", "6c", 0, 0, 0.1226], ["Pd", "6c", 0, 0, 0.3728], ["Sn", "3b", 0, 0, 0.5]], "relaxed_in": "r²SCAN", "before_relaxation": {"source": "a calculated one from the Alexandria database", "space_group": "R-3m", "cell": {"a": 4.614, "c": 22.759}, "sites": [["Sc", "6c", 0, 0, 0.2504], ["Mg", "3a", 0, 0, 0], ["Pd", "6c", 0, 0, 0.1229], ["Pd", "6c", 0, 0, 0.373], ["Sn", "3b", 0, 0, 0.5]]}}, "values": {"formation_energy_eV_per_atom": -0.866, "energy_above_hull_meV_per_atom": 0, "cohesive_energy_eV_per_atom": 4.54, "band_gap_eV": 0.0, "states_at_fermi_level_per_eV_per_atom": 0.37, "unenhanced_sommerfeld_coefficient_mJ_per_K2_per_mol_of_atoms": 0.86, "density_g_per_cm3": 7.97, "volume_Å3_per_atom": 17.15, "magnetic_order": "none", "formation_energy_with_spin_orbit_eV_per_atom": -0.863, "band_gap_with_spin_orbit_eV": 0.0, "states_at_fermi_level_with_spin_orbit_per_eV_per_atom": 0.37, "dimensions_of_bonding": 3, "is_polar": false, "nearest_neighbours_Å": {"Mg–Pd": 2.77, "Sc–Pd": 2.78, "Pd–Sn": 2.83}, "neighbours": {"Sc": "8 Pd at 2.78 to 2.88 Å, 3 Mg at 3.25 Å and 3 Sn at 3.25 Å", "Mg": "8 Pd (2 at 2.77 and 6 at 2.79 Å) and 6 Sc at 3.25 Å", "Pd1": "1 Mg at 2.77 Å, 4 Sc (3 at 2.79 and 1 at 2.88 Å), 3 Sn at 2.83 Å and 6 Pd (3 at 3.25 and 3 at 3.31 Å)", "Pd2": "4 Sc (1 at 2.78 and 3 at 2.83 Å), 3 Mg at 2.79 Å, 1 Sn at 2.88 Å and 6 Pd (3 at 3.19 and 3 at 3.25 Å)", "Sn": "8 Pd (6 at 2.83 and 2 at 2.88 Å) and 6 Sc at 3.25 Å"}, "lowest_mixture_of_other_formulas": [{"formula": "Sc2MgPd5", "space_group": "Pbam", "share_of_atoms": 0.4, "formation_energy_eV_per_atom": -0.883, "structure_is_by_analogy": true}, {"formula": "ScPdSn", "space_group": "P-62c", "share_of_atoms": 0.225, "formation_energy_eV_per_atom": -0.879, "structure_is_from": "the Materials Project"}, {"formula": "ScMg3Pd4", "space_group": "P4/mmm", "share_of_atoms": 0.2, "formation_energy_eV_per_atom": -0.777, "structure_is_from": "Alexandria"}, {"formula": "Sc2Pd3Sn2", "space_group": "R3m", "share_of_atoms": 0.175, "formation_energy_eV_per_atom": -0.884, "structure_is_by_analogy": true}], "energy_above_that_mixture_meV_per_atom": -5}, "notes_on_the_results": {"notes": ["The formation energy is relative to hcp Sc (ferromagnetic in r²SCAN, unlike the real metal; the moments lower that metal by about 40 meV per Sc atom), hcp Mg, fcc Pd (ferromagnetic in r²SCAN, unlike the real metal; the moments lower that metal by about 10 meV per Pd atom) and grey Sn.", "No lower state came from starting with parallel or opposed spins."]}, "run_times": {"relaxation_and_ground_state": ["The learned potential PET-MAD, first guess at the structure, which DFT may not use (8 atoms): 16 s on 4 vCPUs (AMD EPYC).", "r²SCAN single point, 9 runs: from 8 s (8 atoms, 64 k-points, spin-polarised) to 25 s (16 atoms, 128 k-points, spin-polarised, light settings) on 4 vCPUs (AMD EPYC), summing to 2.2 min.", "r²SCAN single point, 2 runs (16 atoms, 128 k-points, spin-polarised, light settings): 14 to 18 s each on 16 vCPUs (AMD EPYC).", "r²SCAN relaxation (8 atoms, 256 k-points, 6 steps): 18 s on 4 vCPUs (AMD EPYC).", "r²SCAN single point with band energies (8 atoms, 392 k-points, bands at 154 k-points): 20 s on 4 vCPUs (AMD EPYC).", "r²SCAN single point with density of states (8 atoms, 196 k-points, 1,568-point k-mesh for the density of states): 13 s on 4 vCPUs (AMD EPYC).", "r²SCAN+SOC single point with density of states (8 atoms, 196 k-points, 1,568-point k-mesh for the density of states): 20 s on 16 vCPUs (AMD EPYC).", "Together these used 27 vCPU-minutes."]}}